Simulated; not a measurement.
{"formula": "MoS1.486Se0.514", "space_group": "R3m", "property": "random alloy", "of": {"alloy": "Mo(S1-xSex)2", "x": 0.257}, "method": {"name": "r²SCAN+rVV10 on a special quasirandom cell of 105 atoms, at 0 K and without the entropy of mixing; the gap is HSE06's without spin–orbit coupling, self-consistent on one k-point, plus what a dense mesh adds in the end members, and with degenerate band edges averaged", "program": "The DFT code, and icet 4.0 for the arrangement", "known_error": "In our tests on 150 semiconductors to which it gave 1 to 4 eV, HSE06 missed the measured gap by 0.3 eV on average, and was up to about 1 eV too narrow in ionic ones; in 15 alloys, mostly of tetrahedral semiconductors, its bowing was 0.2 eV off on average."}, "notes": ["A point with no name holds a band edge of an end member, and in the alloy may lie on a valley's slope.", "The distances are means over each shared site's 3 nearest atoms.", "Se is spread evenly over 2 kinds of site, though real atoms may prefer one.", "The formation energy is relative to bcc Mo, orthorhombic S₈ and trigonal Se.", "Our list of phases has no other structure of this formula, so none was compared.", "Coordinates of k are in the reciprocal axes of the conventional cell."], "structure": {"cell": {"a": 3.207, "c": 18.982}, "sites": [["Mo", "3a", 0, 0, 0], [{"S": 0.743, "Se": 0.257}, "3a", 0, 0, 0.2501], [{"S": 0.743, "Se": 0.257}, "3a", 0, 0, 0.4167]], "relaxed_in": "r²SCAN+rVV10", "starting_structure": "one between the relaxed MoS2 and MoSe2, both begun in the structure of MoS2, which is a measured one from the Crystallography Open Database"}, "values": {"band_gap_eV": 1.46, "band_gap_with_spin_orbit_eV": 1.45, "gap_type": "indirect", "valence_top_at": "zone-boundary point k = (0, 0, 1.5)", "conduction_bottom_at": "near k = (0.33, 0.33, 0)", "least_direct_gap_at_the_points_calculated_eV": 2.07, "gaps_to_the_conduction_edge_at_other_points_eV": {"near k = (0.33, 0.34, 0.5)": 1.48, "near k = (0.18, 0.18, 0)": 1.49}, "bowing_at_this_x_eV": -0.1, "end_members_gaps_in_this_structure_eV": {"MoS2": 1.42, "MoSe2": 1.41}, "mixing_energy_meV_per_atom": 1.7, "interaction_parameter_eV_per_shared_site": 0.013, "formation_energy_eV_per_atom": -0.928, "density_g_per_cm3": 5.43, "volume_Å3_per_atom": 18.79, "volume_above_vegards_law_percent": 0.6, "mean_nearest_neighbour_distances_Å": {"Mo–S": 2.4, "Mo–Se": 2.52}}, "ground_state": {"method": "r²SCAN+rVV10", "program": "dft", "energy_above_hull_meV_per_atom": 2}, "notes_on_the_results": {"notes": ["The bowing is of the gap from zone-boundary point k = (0, 0, 1.5) to near k = (0.33, 0.33, 0), which is 1.42 eV in MoS2 and 1.50 in MoSe2.", "The structure is the supercell's average, in MoS2's symmetry, and the atoms lie up to 0.15 Å from its sites. A learned potential took the relaxation's first steps, and DFT finished it."]}, "run_times": {"this_property": ["r²SCAN+rVV10 single point, 4 runs (3 atoms): from 3 s (196 k-points, spin-polarised) to 9 s (280 k-points) on 4 vCPUs (AMD EPYC), summing to 26 s.", "r²SCAN+rVV10 relaxation, 5 runs (3 atoms): from 4 s to 11 s (both of those: 196 k-points, 8 steps) on 4 vCPUs (AMD EPYC), summing to 31 s.", "r²SCAN+rVV10 relaxation (105 atoms, 2×2×2 k-mesh, 8 steps): 2.4 min on 16 vCPUs (AMD EPYC).", "r²SCAN+rVV10 single point with band energies, 7 runs (3 atoms): from 3 s (196 k-points, bands at 38 k-points) to 6 s (35 k-points, bands at 4 k-points) on 4 vCPUs (AMD EPYC), summing to 33 s.", "r²SCAN+rVV10 single point with band energies (105 atoms, 1 k-point, bands at 10 k-points): 79 s on 16 vCPUs (AMD EPYC).", "The learned potential PET-MAD, first guess at the structure, which DFT may not use (3 atoms): 15 s on 4 vCPUs (AMD EPYC).", "The learned potential PET-MAD, relaxations of the shaken end members, with the choice of their supercell (105 atoms): 40 s on 4 vCPUs (AMD EPYC).", "HSE06 single point with band energies, 4 runs (3 atoms, bands at 4 k-points): from 10 s (35 k-points) to 15 s (256 k-points) on 16 vCPUs (AMD EPYC), summing to 48 s.", "icet and the learned potential PET-MAD, search for a special quasirandom structure, and its relaxation to start DFT from (105 atoms): 43 s on 4 vCPUs (Intel Xeon).", "r²SCAN+rVV10+SOC single point with band energies, 2 runs (3 atoms, 35 k-points, bands at 4 k-points): 6 s each on 4 vCPUs (AMD EPYC).", "HSE06 single point with unfolded bands (105 atoms, 1 k-point, bands at 4 k-points): 24 min on 32 vCPUs (AMD EPYC).", "Together these used 14 vCPU-hours.", "Its runs, timed or not, include those on its pure end members."]}}